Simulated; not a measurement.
{"formula": "Ti2Mo3Si4", "space_group": "Pnma", "property": "relaxed structure and formation energy", "method": {"name": "r²SCAN", "program": "dft", "known_error": "On alloys and other crystals with few anions or none in our tests, it missed measured formation enthalpies by 0.05 eV per atom and volumes by 1.5% on average. Its competing phases and elements may have used any of our builds. Put on one zero, their energies agreed within 0.13 meV per atom in nine of ten, but about one magnetic run in fifty ended in another state."}, "notes": ["A learned potential took the relaxation's first steps, and DFT finished it. No distortion of lower symmetry was looked for, except any that an order of spins or orbitals brings, so the crystal may be unstable against one.", "In our tests the cohesive energies of 22 transition metals missed by 0.4 eV per atom on average, and a compound carries its elements' errors in proportion.", "The states at the Fermi level are averaged over about 0.1 eV.", "A label such as Mo1 counts that element's sites, in the structure's order.", "The formation energy is relative to ω-Ti (lower in r²SCAN than its usual form), bcc Mo and diamond Si."], "caution": "Some of these results are doubtful; see the notes after them.", "structure": {"cell": {"a": 6.398, "b": 12.401, "c": 6.629}, "sites": [["Ti", "8d", 0.0078, 0.0896, 0.1718], ["Mo", "4c", 0.1641, 0.25, 0.4883], ["Mo", "8d", 0.1716, 0.6235, 0.3357], ["Si", "4c", 0.0297, 0.25, 0.8882], ["Si", "4c", 0.2998, 0.25, 0.1466], ["Si", "8d", 0.1707, 0.0423, 0.5368]], "relaxed_in": "r²SCAN", "before_relaxation": {"source": "a guess, made by putting other elements into another crystal's structure, and relaxing or resizing it with learned potentials", "space_group": "Pnma", "cell": {"a": 6.377, "b": 12.495, "c": 6.63}, "sites": [["Ti", "8d", 0.007, 0.0911, 0.1676], ["Mo", "4c", 0.1667, 0.25, 0.4863], ["Mo", "8d", 0.1716, 0.6226, 0.3337], ["Si", "4c", 0.0303, 0.25, 0.8843], ["Si", "4c", 0.3013, 0.25, 0.1429], ["Si", "8d", 0.1699, 0.0429, 0.5348]]}}, "values": {"formation_energy_eV_per_atom": -0.607, "energy_above_hull_meV_per_atom": 11, "cohesive_energy_eV_per_atom": 5.6, "band_gap_eV": 0.0, "states_at_fermi_level_per_eV_per_atom": 0.59, "unenhanced_sommerfeld_coefficient_mJ_per_K2_per_mol_of_atoms": 1.38, "density_g_per_cm3": 6.26, "volume_Å3_per_atom": 14.61, "magnetic_order": "none", "dimensions_of_bonding": 3, "is_polar": false, "nearest_neighbours_Å": {"Mo–Si": 2.43, "Si–Si": 2.43, "Ti–Si": 2.63}, "neighbours": {"Ti": "7 Si at 2.63 to 2.78 Å, 7 Mo at 3.04 to 3.58 Å and 3 Ti (1 at 3.18 and 2 at 3.36 Å)", "Mo1": "6 Si at 2.43 to 2.79 Å, 4 Mo (2 at 2.90 and 2 at 2.98 Å) and 4 Ti (2 at 3.06 and 2 at 3.15 Å)", "Mo2": "6 Si at 2.44 to 2.60 Å, 5 Mo at 2.90 to 3.40 Å and 5 Ti at 3.04 to 3.58 Å", "Si1": "1 Si at 2.43 Å, 6 Mo at 2.48 to 2.79 Å and 2 Ti at 2.74 Å", "Si2": "4 Mo (1 at 2.43, 1 at 2.50 and 2 at 2.60 Å), 1 Si at 2.43 Å and 4 Ti (2 at 2.68 and 2 at 2.73 Å)", "Si3": "4 Mo at 2.44 to 2.60 Å, 1 Si at 2.47 Å and 4 Ti (1 at 2.63, 1 at 2.70 and 2 at 2.78 Å)"}, "lowest_mixture_of_other_formulas": [{"formula": "Ti2Mo3Si3", "space_group": "P1", "share_of_atoms": 0.593, "formation_energy_eV_per_atom": -0.632, "structure_is_from": "our own calculations"}, {"formula": "MoSi2", "space_group": "I4/mmm", "share_of_atoms": 0.222, "formation_energy_eV_per_atom": -0.471, "structure_is_from": "the Materials Project"}, {"formula": "Ti2MoSi2", "space_group": "P4/mbm", "share_of_atoms": 0.185, "formation_energy_eV_per_atom": -0.751, "structure_is_from": "Alexandria"}], "energy_above_that_mixture_meV_per_atom": 11}, "notes_on_the_results": {"notes": ["The hull is built from a list of measured and predicted phases of these elements, in the same method. Most of those were relaxed by a learned potential and then loosely by DFT, which in a few left the potential's cell as it was. Where a further search of such a phase's structure and magnetic order ended lower and lowers the hull, that result counts.", "Learned potentials relaxed some other structures of this formula and put them higher, and DFT didn't calculate them, so one may still be lower. The nearest is in space group P2_1/c, and is estimated to lie about 15 meV per atom higher.", "The relaxed crystal is itself among the listed phases, one built by analogy with a form of Lu₂Mo₃Si₄.", "No lower state came from starting with parallel or opposed spins."]}, "run_times": {"relaxation_and_ground_state": ["The learned potential PET-MAD, first guess at the structure, which DFT may not use (36 atoms): 15 s on 4 vCPUs (AMD EPYC).", "r²SCAN single point (36 atoms, 18 k-points, spin-polarised): 60 s on 4 vCPUs (Intel Xeon).", "r²SCAN single point, 12 runs: from 17 s (36 atoms, 180 k-points) to 80 s (36 atoms, 64 k-points, spin-polarised, light settings) on 16 vCPUs (Intel Xeon), summing to 8.6 min.", "r²SCAN relaxation (36 atoms, 72 k-points, 5 steps): 36 s on 16 vCPUs (Intel Xeon).", "r²SCAN single point with band energies (36 atoms, 90 k-points, bands at 107 k-points): 79 s on 16 vCPUs (AMD EPYC).", "Together these used 2.9 vCPU-hours."]}}